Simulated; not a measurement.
{"formula": "GaAlS3", "space_group": "Cc", "property": "refractive index and optical absorption", "method": {"name": "r²SCAN by independent particles, moved to HSE06's gap, without excitons, local fields, phonons or spin–orbit coupling", "program": "dft", "known_error": "In our tests on 54 crystals with direct gaps over 1.2 eV, it missed the refractive index measured below the gap by 3% on average, while Abbe numbers were about a quarter too high, and absorption near the edge was often only half the measured."}, "notes": ["The onsets share the error of HSE06's gap. In our tests on 150 semiconductors to which it gave 1 to 4 eV, HSE06 missed the measured gap by 0.3 eV on average, and was up to about 1 eV too narrow in ionic ones.", "The remaining notes are on the crystal's structure and ground state.", "The gap in r²SCAN is typically 20 to 30% too narrow, by our tests."], "caution": "The crystal's structure or ground state is in some doubt; see the notes after the results.", "values": {"refractive_index_at_long_wavelengths": 2.24, "electronic_permittivity": 5.02, "refractive_index_at_589_nm": 2.33, "refractive_index_at_589_nm_by_polarisation": {"at 16° from a": 2.31, "along b": 2.33, "at 47° from c": 2.34}, "birefringence_at_long_wavelengths": 0.028, "birefringence_at_589_nm": 0.029, "abbe_number": 19, "onset_of_direct_absorption_at_1_per_μm_eV": 3.48, "onset_above_band_gap_eV": 0.12, "onset_of_direct_absorption_at_10_per_μm_eV": 4.56, "direct_absorption_at_589_nm_per_μm": 0, "efficiency_of_an_ideal_solar_cell_0.5_μm_thick_by_direct_absorption_percent": 1.4}, "structure": {"cell": {"a": 11.277, "b": 6.476, "c": 7.04, "beta": 121.31}, "sites": [["Ga", "4a", 0, 0.0996, 0], ["Al", "4a", 0.1583, 0.4325, 0.4885], ["S", "4a", 0.127, 0.09, 0.3844], ["S", "4a", 0.2933, 0.4208, 0.8701], ["S", "4a", 0.4588, 0.0887, 0.3562]], "relaxed_in": "r²SCAN", "starting_structure": "a calculated one, made by putting other elements into a structure from the Materials Project or the Crystallography Open Database and relaxing it with the learned potential PET-OMat"}, "ground_state": {"method": "r²SCAN", "program": "dft", "energy_above_hull_meV_per_atom": 10, "magnetic_order": "none"}, "notes_on_the_results": {"notes": ["Every transition is moved up by 0.59 eV, which makes the least direct gap 3.36 eV, as in HSE06. That is also its band gap.", "The transition across r²SCAN's least direct gap, at Γ, is allowed: its Kane energy 2|p|²/m is 1.44 eV, as a mean over polarisations.", "Some polarisation reaches 1 per μm at 3.38 eV, and at 3.82 eV all of them do, a spread of 0.44 eV. The first polarisation lies at 6° from c and the last nearly perpendicular to the bc plane, 88° apart.", "Up to 10 eV, the mean ε₂, smoothed, has a peak of 9.2 at 8.1 eV.", "The remaining notes are on the crystal's structure and ground state.", "The crystal lies 10 meV per atom above another structure of this formula, one built by analogy with a form of GaCrSe₃, in space group Pnma."]}, "run_times": {"this_property": ["HSE06 single point with band energies (10 atoms, 48 k-points, bands at 7 k-points): 48 s on 16 vCPUs (Intel Xeon).", "r²SCAN single point with independent-particle optics, 2 runs (10 atoms, 100 k-points): 19 s (1 k-point for the optics, 20 empty bands) and 4.3 min (42 empty bands) on 4 vCPUs (AMD EPYC).", "Together these used 31 vCPU-minutes."]}}